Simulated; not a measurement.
{"formula": "Mg5ZnO6", "space_group": "C2/m", "property": "point defect", "of": {"defect": "interstitial Mg"}, "method": {"name": "HSE06 supercell at one k-point, with the atoms held where r²SCAN left them after a search in PBEsol, and corrected for its size", "program": "VASP 6.6.1, with our DFT code for the band gap and the permittivities, and pydefect 0.10.1 for the correction"}, "notes": ["Charges from +2 to 0 were calculated, in a supercell of 96 atoms whose images lie 10.3 Å apart. There, at one mean-value k-point, away from Γ, VASP relaxed seven defect structures with PBEsol, and then, with r²SCAN, the best at each charge that the defect held. A relaxation stops, often at its first step in the second functional, once it is predicted to gain under 4 meV more in the first or 8 meV in the second, and that gain is counted. One that runs out of steps may have up to 50 meV left. The size correction (after Kumagai and Oba) uses a static permittivity of 11.3 to 11.4 by axis.", "Only its likeliest places were calculated, so a lower one may have been missed. Only the nearest neighbours are listed, so longer bonds may be left out.", "The remaining notes are on the crystal's structure and ground state.", "The gap in r²SCAN is typically 20 to 30% too narrow, by our tests."], "caution": "Some of these results are doubtful; see the notes after them.", "values": {"host_band_gap_eV": 5.5, "stable_charges": [2, 1, 0], "further_charges_may_be_stable": true, "transition_levels": [{"charges": "+2/+1", "above_valence_band_eV": 4.8, "below_conduction_band_eV": 0.7}, {"charges": "+1/0", "above_valence_band_eV": 4.98, "below_conduction_band_eV": 0.52}]}, "structure": {"cell": {"a": 5.164, "b": 8.94, "c": 5.163, "beta": 109.51}, "sites": [["Mg", "2a", 0, 0, 0], ["Mg", "4g", 0, 0.3346, 0], ["Mg", "4h", 0, 0.1669, 0.5], ["Zn", "2d", 0, 0.5, 0.5], ["O", "4i", 0.2467, 0, 0.7535], ["O", "8j", 0.2472, 0.1687, 0.2479]], "relaxed_in": "r²SCAN", "starting_structure": "a calculated one from the Alexandria database"}, "ground_state": {"method": "r²SCAN", "program": "our DFT code", "energy_above_hull_meV_per_atom": 15, "magnetic_order": "none"}, "notes_on_the_results": {"notes": ["VASP then ran HSE06 on three of the defect's structures and on the perfect cell, with the atoms held. Those are the states that were stable in r²SCAN or might become so, and the hybrid hasn't tested any other charge. The valence-band top is the perfect cell's highest level, moved by r²SCAN's step from its k-point to the true top, and the gap of 5.5 eV is HSE06's by our DFT code.", "As the Fermi level rises through the gap, the defect's charge goes from +2 to +1, then 0. (+2/+1) lies 4.80 eV above the valence-band top and 0.70 eV below the conduction-band bottom. (+1/0) lies 4.98 eV above the valence-band top and 0.52 eV below the conduction-band bottom. No negative state was found to be stable in the gap.", "Counting from the valence-band top, the study from r²SCAN's energies, in the same gap, has (+2/+1) at 3.98 eV; (+1/0) not settled. That study's energy at a charge of +1 isn't plain r²SCAN's, whose self-interaction tends to spread a carrier. The trapped electron's energy is taken from its orbital, as calculated in the same structure without that carrier. Not all of that study's levels are settled.", "At a charge of +2, it has 3 O at 1.93 Å and 1 Zn at 2.27 Å, and one Zn atom has moved 1.8 Å away from it. At a charge of +1, with one unpaired electron and 39% of the atoms' spin on one Zn, it has 4 O at 1.87 to 2.21 Å and 1 Zn at 2.17 Å, and one Zn atom has moved 0.9 Å away from it. At a charge of 0, it has 4 O at 1.89 to 2.23 Å and 1 Zn at 2.12 Å, and one Zn atom has moved 0.8 Å away from it.", "With self-interaction taken out, the study in r²SCAN traps an electron 1.52 eV from the conduction-band bottom, at a charge of +1. Methods can differ by half an eV or more on such a carrier, even on one structure.", "No run was made at a negative charge, since the search stops where PBEsol shows no level of the defect's own for more electrons, so such a state isn't ruled out.", "The charge +1 is stable by only 0.09 eV, which is within this method's error, so it may not be stable at all. HSE06 often makes so wide a gap too narrow, by a few tenths of an eV or, in the widest, by over 2 eV, so levels may lie further from one edge or both than is given, and one just inside the true gap may be missed."], "on_the_method": {"known_error": "This sort of defect wasn't checked systematically, but donors' levels deeper than 0.1 eV were 0.3 eV from measured ones on average, and anion vacancies' 0.5 eV."}}, "run_times": {"this_property": ["Our DFT code, r²SCAN single point (12 atoms, 84 k-points): 6 s on 4 vCPUs (AMD EPYC).", "Our DFT code, HSE06 single point with band energies (12 atoms, 60 k-points, bands at 2 k-points): 35 s on 16 vCPUs (AMD EPYC).", "Our DFT code, r²SCAN single point with band energies (12 atoms, 192 k-points, bands at 4 k-points): 11 s on 4 vCPUs (AMD EPYC).", "Our DFT code, r²SCAN DFPT Γ-point phonons, permittivity and Born charges with their ground state (12 atoms, 84 k-points, further k-points of its own for the field's response): 22 s on 16 vCPUs (AMD EPYC).", "pydefect, finite-size charge corrections, 16 runs: 2 to 3 s each on 4 vCPUs, summing to 36 s.", "Its runs, timed or not, include those on the perfect crystal, and the semilocal search for the defect's structures."]}}